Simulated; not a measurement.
{"formula": "Mn2CuGe", "space_group": "P4/mmm", "property": "relaxed structure and formation energy", "method": {"name": "r²SCAN", "program": "dft", "known_error": "On magnetic metals in our tests, it missed measured formation enthalpies by 0.08 eV per atom and volumes by 2% on average. Its competing phases and elements may have used any of our builds. Put on one zero, their energies agreed within 0.13 meV per atom in nine of ten, but about one magnetic run in fifty ended in another state."}, "notes": ["A learned potential took the relaxation's first steps, and DFT finished it. No distortion of lower symmetry was looked for, except any that an order of spins or orbitals brings, so the crystal may be unstable against one.", "The hull is built from a list of measured and predicted phases of these elements, in the same method. Most of those were relaxed by a learned potential and then loosely by DFT, which in a few left the potential's cell as it was.", "In our tests the cohesive energies of 22 transition metals missed by 0.4 eV per atom on average, and a compound carries its elements' errors in proportion.", "The states at the Fermi level are averaged over about 0.1 eV.", "The formation energy is relative to antiferromagnetic δ-Mn (lower in r²SCAN than its usual form), fcc Cu and diamond Ge.", "r²SCAN can give a metal moments that are too large, or that the real one lacks, and can choose the wrong order.", "r²SCAN's large moments on Mn made several metals' volumes over 5% too large in our tests."], "caution": "Some of these results are doubtful; see the notes after them.", "values": {"formation_energy_eV_per_atom": -0.141, "energy_above_hull_meV_per_atom": 12, "cohesive_energy_eV_per_atom": 3.7, "band_gap_eV": 0.0, "states_at_fermi_level_per_eV_per_atom": 0.35, "unenhanced_sommerfeld_coefficient_mJ_per_K2_per_mol_of_atoms": 0.81, "density_g_per_cm3": 7.46, "volume_Å3_per_atom": 13.7, "magnetic_order": "antiferromagnetic", "kind_of_order_is_decided_in_this_method": true, "net_moment_μB_per_formula_unit": 0.0, "dimensions_of_bonding": 3, "is_polar": false, "nearest_neighbours_Å": {"Mn–Cu": 2.66, "Mn–Ge": 2.66}, "neighbours": {"Mn": "4 Cu at 2.66 Å, 4 Ge at 2.66 Å and 4 Mn at 2.74 Å [cuboctahedron]", "Cu": "8 Mn at 2.66 Å and 4 Ge at 2.74 Å [cuboctahedron]", "Ge": "8 Mn at 2.66 Å and 4 Cu at 2.74 Å [cuboctahedron]"}, "shortest_distances_of_other_pairs_Å": {"Cu–Cu": 3.65, "Ge–Ge": 3.65}, "lowest_mixture_of_other_formulas": [{"formula": "Mn5Ge3", "space_group": "P6_3/mcm", "share_of_atoms": 0.471, "formation_energy_eV_per_atom": -0.193, "structure_is_from": "the Materials Project"}, {"formula": "Mn2Cu3Ge", "space_group": "P6_3/mmc", "share_of_atoms": 0.441, "formation_energy_eV_per_atom": -0.117, "structure_is_from": "the Materials Project"}, {"formula": "Mn2Cu", "space_group": "I4/mmm", "share_of_atoms": 0.088, "formation_energy_eV_per_atom": -0.118, "structure_is_from": "our own calculations"}], "energy_above_that_mixture_meV_per_atom": 12}, "structure": {"cell": {"a": 3.875, "c": 3.649}, "sites": [["Mn", "2e", 0, 0.5, 0.5], ["Cu", "1a", 0, 0, 0], ["Ge", "1c", 0.5, 0.5, 0]], "relaxed_in": "r²SCAN", "before_relaxation": {"source": "a calculated one from the Alexandria database", "space_group": "P4/mmm", "cell": {"a": 3.748, "c": 3.651}, "sites": [["Mn", "2e", 0, 0.5, 0.5], ["Cu", "1a", 0, 0, 0], ["Ge", "1c", 0.5, 0.5, 0]]}}, "notes_on_the_results": {"notes": ["Another structure of this formula, one from the Materials Project in space group F-43m, lies 88 meV per atom above the crystal.", "In its magnetic order, a distortion shifts atoms by up to 0.02 Å, which is averaged out in the structure that is given."]}, "run_times": {"relaxation_and_ground_state": ["The learned potential PET-OMat, first guess at the structure, which DFT may not use (4 atoms): 12 s on 4 vCPUs (AMD EPYC).", "r²SCAN single point, 15 runs (spin-polarised): from 6 s (4 atoms, 180 k-points) to 45 s (16 atoms, 160 k-points, light settings) on 4 vCPUs, summing to 5.6 min.", "r²SCAN single point, 2 runs (16 atoms, spin-polarised): 8 s (192 k-points, light settings) and 19 s (8×8×8 k-mesh) on 16 vCPUs (AMD EPYC).", "r²SCAN relaxation (4 atoms, 686 k-points, spin-polarised, 7 steps): 31 s on 4 vCPUs (Intel Xeon).", "r²SCAN relaxation, 7 runs (spin-polarised): from 6 s (4 atoms, 686 k-points, 6 steps) to 38 s (16 atoms, 192 k-points, 7 steps) on 16 vCPUs, summing to 2.2 min.", "r²SCAN single point with band energies (16 atoms, 8×8×8 k-mesh, bands at 106 k-points, spin-polarised): 28 s on 16 vCPUs (AMD EPYC).", "Together these used 76 vCPU-minutes."]}}